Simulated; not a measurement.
{"formula": "LaRu4Sb12", "space_group": "Im-3", "property": "dilute substitutional solute", "of": {"solute": "Ga"}, "method": {"name": "r²SCAN supercell, relaxed in a fixed cell and corrected for its strain", "program": "dft", "known_error": "In pure non-magnetic metals, plain r²SCAN missed 22 measured heats of solution by 0.13 eV on average and up to 0.5, 32 changes of volume by 0.6 Å³ and up to 3.8, with transition metals' the worst, and 18 bindings with a vacancy by 0.07 eV and up to 0.2, and all three heats at saturation were 0.3 to 0.7 eV too high; no compound was checked."}, "notes": ["One atom of Ga took the place of one of Ru or Sb or La in a supercell of 51 atoms that repeats every 9.3 Å, and the atoms were relaxed in the fixed cell. Each of three unlike sites was calculated.", "The values leave out spin–orbit coupling."], "caution": "Some of these results are doubtful; see the notes after them.", "values": {"heat_of_solution_from_its_element_eV": null, "heat_of_solution_at_saturation_eV": null, "change_of_volume_Å3_per_solute_atom": null}, "structure": {"cell": {"a": 9.337}, "sites": [["La", "2a", 0, 0, 0], ["Ru", "8c", 0.25, 0.25, 0.25], ["Sb", "24g", 0, 0.1582, 0.3413]], "relaxed_in": "r²SCAN", "starting_structure": "a calculated one from the Materials Project"}, "ground_state": {"method": "r²SCAN", "program": "dft", "energy_above_hull_meV_per_atom": 0, "magnetic_order": "none"}, "notes_on_the_results": {"notes": ["With the Ga on Ru, a check fails. It seems to shift the Fermi level of so small a supercell, which can make its energy far too high. So the numbers below are only as calculated, and none counts as a value.", "Its heat of solution on Ru is 0.38 eV, counted from α-Ga (space group Cmce). That is for the growth of the host that favours the solute most, with a chemical potential, counted from the element at 0 K, of −0.98 eV for Ru, in equilibrium with elemental Sb and solid La₂Sb₅ (structure by analogy). The heat would be 0.75 eV on Sb and 0.93 eV on La, in the growth that favours each. So those differences needn't be site preferences. The Ga prefers the site of Ru to that of Sb by 0.56 eV where the host is grown poorest in Ru, the site of Sb to that of Ru by 0.11 eV where it is poorest in Sb, and the site of Ru to that of La by 0.43 eV where it is poorest in La. At saturation the heat on Ru is 0.85 eV, with chemical potentials, counted from the elements at 0 K, of −0.47 eV for Ga and −0.98 eV for Ru, in equilibrium with elemental Sb, solid La₂Sb₅ (structure by analogy) and solid GaSb from the Materials Project. That heat depends on how stable solid La₂Sb₅ really is, for which only a predicted structure was used. The higher the heat at saturation, the less dissolves.", "With the Ga on Ru, relaxing moves the nearest atoms: 6 Sb by 0.15 Å outwards. The Ga stays on the site, and as nearest neighbours has 6 Sb at 2.78 Å. By the cell's stress and the host's bulk modulus, each atom of Ga would swell the crystal by 13.2 Å³, or 55% of a mean atom's volume. For the fixed cell's strain, 0.03 eV has been taken off its energy there. This state has no moments, and no run started with one on the solute.", "On Sb the Ga would change the volume by +4.1 Å³, ends 0.65 Å off the site, and has 2 Ru at 2.42 Å. On La it would change the volume by +1.8 Å³, ends 0.94 Å off the site, and has 6 Sb at 2.85 to 3.39 Å and 2 Ru at 3.30 to 3.33 Å.", "No site between the atoms was calculated. Each cell was relaxed again after the Ga had been pushed 0.3 Å off its place, so that no symmetry could hold it. That lowered the cell's energy by 0.19 eV for the lone Ga on La, and the results above are for that form. A lower form may still have been missed. Zero-point motion and the entropy of vibrations are left out.", "The remaining notes are on the crystal's structure and ground state.", "The ground state's Fermi level lies about 0.7 eV below a gap of about 0.4 eV, with 1 hole between them for every 17 atoms."]}, "run_times": {"this_property": ["Choice of a supercell: 2 s on 16 vCPUs (Intel Xeon).", "r²SCAN single point, 11 runs: from 22 s (17 atoms, 432 k-points) to 5.2 min (51 atoms, 144 k-points) on 16 vCPUs (AMD EPYC), summing to 19 min.", "r²SCAN relaxation in a fixed cell, 10 runs (51 atoms, 15 k-points): from 21 s (4 steps) to 2.1 min (10 steps) on 16 vCPUs (AMD EPYC), summing to 11 min.", "Together these used 7.9 vCPU-hours.", "Its runs, timed or not, include those on the perfect crystal, but not any shared ones behind its elements' energies and its competing phases."]}}